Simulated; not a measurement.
{"formula": "Ag2Mn2TaS6", "space_group": "C2/m", "property": "electric field gradients and quadrupole couplings", "method": {"name": "r²SCAN", "program": "dft", "known_error": "In our tests on 74 crystals, none a known magnet or with a U, 83 quadrupole couplings lay typically 10% from the measured ones, but small ones can be far off, and in four salts with nearly degenerate d orbitals Fe's Mössbauer splittings were mostly 1.6 to 3 times too large."}, "notes": ["The gradients are for atoms at rest. Vzz is the tensor's principal value of largest size. A coupling is the size of eQVzz/h, for the isotope's tabulated quadrupole moment Q (Stone, IAEA, INDC(NDS)-0833, 2021). A site's number counts its element's sites in the structure's order.", "Spin–orbit coupling is left out, which can move the gradients at and beside Ta. In our tests it moved some heavy elements' by next to nothing, and Bi's in Bi₂Se₃ by over half.", "The gradients are those of the magnetic state, whose order, uneven filling of the orbitals or slight distortion can give a site a gradient or an asymmetry that the structure's symmetry forbids. Where it makes a site's atoms differ, the largest is given. An NQR line leaves out the hyperfine field of that order, which would split it.", "The remaining notes are on the crystal's structure and ground state.", "Without a U, r²SCAN can turn an insulating sulfide or selenide with moments into a metal, as r²SCAN did GaV₄S₈ in our tests, though most such metals had no gap in HSE06 either.", "r²SCAN can give a metal moments that are too large, or that the real one lacks, and can choose the wrong order."], "caution": "Some of these results are doubtful; see the notes after them.", "values": {"sites": {"Ag": {"Vzz_1e21_V_per_m2": -2.34, "asymmetry": 0.24}, "Mn": {"Vzz_1e21_V_per_m2": 0.34, "asymmetry": 0.79, "Vzz_axis": "at 66° to its shortest bond (to S)", "isotope": "55Mn", "quadrupole_coupling_size_MHz": 2.68, "highest_NQR_line_MHz": 0.734}, "Ta": {"Vzz_1e21_V_per_m2": -9.6, "asymmetry": 0.01, "isotope": "181Ta", "quadrupole_coupling_size_MHz": 736, "highest_NQR_line_MHz": 158}, "S1": {"Vzz_1e21_V_per_m2": 3.03, "asymmetry": 0.94, "isotope": "33S", "quadrupole_coupling_size_MHz": 5.09, "highest_NQR_line_MHz": 2.9}, "S2": {"Vzz_1e21_V_per_m2": -2.2, "asymmetry": 0.97, "isotope": "33S", "quadrupole_coupling_size_MHz": 3.69, "highest_NQR_line_MHz": 2.12}}}, "structure": {"cell": {"a": 6.096, "b": 10.922, "c": 6.33, "beta": 89.91}, "sites": [["Ag", "4g", 0, 0.3354, 0], ["Mn", "4h", 0, 0.3336, 0.5], ["Ta", "2c", 0, 0, 0.5], ["S", "4i", 0.3195, 0, 0.7256], ["S", "8j", 0.1692, 0.1616, 0.2811]], "relaxed_in": "r²SCAN", "starting_structure": "a calculated one from the Alexandria database"}, "ground_state": {"method": "r²SCAN", "program": "dft", "energy_above_hull_meV_per_atom": 61, "magnetic_order": "antiferromagnetic"}, "notes_on_the_results": {"notes": ["At Mn, a coarser mesh of k-points changes the gradient by 7%.", "By Löwdin's projections, Mn's d orbitals hold 5.37 electrons, and dxy + dx²−y² − (dxz + dyz)/2 − dz² is −0.01, with z along the axis of Vzz. These counts move charge from anions to cations, so they compare only between sites with like neighbours, and to about 0.03 electron. A positive imbalance makes Vzz more positive, but uneven p orbitals, which aren't counted, often outweigh it.", "At Ag, Ta, S1 and S2, a coarser mesh of k-points may change the gradient by up to a quarter, or by 0.04 × 10²¹ V/m² where it is small.", "Where the asymmetry is near 1, Vzz's sign and axis say little.", "The remaining notes are on the crystal's structure and ground state.", "The crystal's relaxation moved far from the starting structure."]}, "run_times": {"this_property": ["r²SCAN single point with electric field gradients, 2 runs (22 atoms, spin-polarised): 1.9 min (256 k-points) and 3.2 min (480 k-points) on 16 vCPUs (AMD EPYC).", "r²SCAN single point (22 atoms, 256 k-points, spin-polarised): 2.2 min on 16 vCPUs (AMD EPYC).", "Together these used 2.0 vCPU-hours."]}}